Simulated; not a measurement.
{"formula": "Fe2RhCu", "space_group": "P4/mmm", "property": "Bader charges", "method": {"name": "r²SCAN, with Bader's analysis of the density", "program": "our DFT code", "known_error": "In our tests on over 100 crystals, our DFT code's and VASP's mean charges of an element differed by 0.01 e in the median, and by about 0.3 e at most, in perchlorates, where our DFT code's match a calculation with all the electrons."}, "notes": ["A Bader charge is not an oxidation state: in a salt it's usually smaller, and in an alloy it also counts how the atoms share the space.", "Our own script averages the atoms' charges, and gives any maximum of the density on a bond between two like atoms of a non-metal or metalloid to those atoms.", "Electrons between the atoms, as in an electride, count as an atom's unless the density has a maximum there.", "The remaining notes are on the crystal's structure and ground state.", "r²SCAN puts the magnetic metals Cr, Fe and Co too low in energy beside many of their compounds, so one that has been made can seem unstable, most of all where that element is among its competing phases.", "r²SCAN can give a metal moments that are too large, or that the real one lacks, and can choose the wrong order."], "caution": "The crystal's structure or ground state is in some doubt; see the notes after the results.", "values": {"mean_charges_e": {"Fe": 0.43, "Rh": -0.72, "Cu": -0.15}, "mean_basin_volumes_Å3": {"Fe": 11.0, "Rh": 16.4, "Cu": 11.7}}, "structure": {"cell": {"a": 3.673, "c": 3.718}, "sites": [["Fe", "2e", 0, 0.5, 0.5], ["Rh", "1a", 0, 0, 0], ["Cu", "1c", 0.5, 0.5, 0]], "relaxed_in": "r²SCAN", "starting_structure": "a calculated one from the Alexandria database"}, "ground_state": {"method": "r²SCAN", "program": "our DFT code", "energy_above_hull_meV_per_atom": 104, "magnetic_order": "ferromagnetic"}, "notes_on_the_results": {"notes": ["The remaining notes are on the crystal's structure and ground state.", "The ground state leaves out spin–orbit coupling, which is strong on Rh, and can change or remove the moments, and with them the order and any gap."]}, "run_times": {"this_property": ["Our DFT code, r²SCAN single point with Bader charges (4 atoms, 4,056 k-points, spin-polarised): 1.7 min on 4 vCPUs (Intel Xeon)."]}}